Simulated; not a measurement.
{"formula": "Co3O2F4", "space_group": "P2_1/c", "property": "band gap", "method": {"name": "HSE06, without phonons or spin–orbit coupling", "program": "dft", "known_error": "In our tests on 44 magnetic insulators of 3d metals, HSE06 missed the measured gap, mostly an edge of absorption, by 0.7 eV on average, and was usually too wide."}, "notes": ["Those differ slightly, which adds to the error of any difference between the runs, and can by itself fail a check.", "HSE06's band edges were sought on its k-mesh, at points where the ground state's bands lie at or near their edges, and where its own levels pointed to a narrower gap. So a place that symmetry doesn't fix is usually taken from those bands, and is only rough.", "Excitations within a partly filled d shell can absorb light far below this gap.", "Coordinates of k are in the reciprocal axes of the conventional cell.", "The remaining notes are on the crystal's structure and ground state.", "r²SCAN+U can choose the wrong magnetic order, or give one to a crystal that really has none."], "structure": {"cell": {"a": 4.547, "b": 4.617, "c": 10.3, "beta": 115.88}, "sites": [["Co", "2a", 0, 0, 0], ["Co", "4e", 0.2872, 0.0376, 0.3264], ["O", "4e", 0.0331, 0.183, 0.8336], ["F", "4e", 0.3029, 0.6865, 0.9996], ["F", "4e", 0.3834, 0.226, 0.1692]], "relaxed_in": "r²SCAN+U (U = 2.3 eV on Co)", "starting_structure": "a calculated one from the Materials Project"}, "values": {"band_gap_eV": 2.51, "gap_type": "direct", "valence_top_at": "near k = (0.33, 0.38, −0.5)", "conduction_bottom_at": "near k = (0.33, 0.38, −0.5)", "least_direct_gap_eV": 2.51, "sizes_of_the_largest_moments_within_atomic_spheres_μB": {"Co": 2.89, "O": 0.21}}, "ground_state": {"method": "r²SCAN+U", "program": "dft", "energy_above_hull_meV_per_atom": 76, "band_gap_eV": 1.4, "magnetic_order": "antiferromagnetic"}, "notes_on_the_results": {"notes": ["The valence bands are as high at a point near k = (0.23, 0.21, −0.29), to within 0.01 eV.", "The remaining notes are on the crystal's structure and ground state.", "The crystal's relaxation began in space group P2_1 with 18 atoms in the primitive cell, and ended within 0.03 Å of the higher symmetry of space group P2_1/c.", "In r²SCAN+U, a start with 4 of a cell's 6 Co atoms switched from high to low spin relaxes to about 576 meV per switched Co above the ground state, with its net moment held. Any remaining spins were started parallel, so that figure includes whatever that costs against their best order. Another of its starts ends closer, 236 meV per switched Co above the ground state, with some of its Co at 2.0 μB or less. The balance between spin states depends strongly on the U, so the real crystal may be in another.", "Its competing phases had fewer starts in their searches, so one with Co may have a lower state too, which would raise the energy above the hull."]}, "run_times": {"this_property": ["HSE06 single point with band energies (18 atoms, 50 k-points, bands at 12 k-points, spin-polarised): 1.9 min on 16 vCPUs (Intel Xeon).", "PBEsol+U single point (18 atoms, 18 k-points, spin-polarised): 16 s on 4 vCPUs (Intel Xeon).", "PBEsol+U single point (18 atoms, 18 k-points, spin-polarised): 5 s on 16 vCPUs (Intel Xeon).", "PBEsol+U search for the lowest filling of the orbitals (18 atoms, 18 k-points, spin-polarised, light settings): 81 s on 4 vCPUs (Intel Xeon).", "HSE06 single point with band energies (18 atoms, 50 k-points, bands at 14 k-points, spin-polarised): 13 min on 16 vCPUs (Intel Xeon).", "Together these used 4.2 vCPU-hours."]}}